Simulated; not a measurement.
{"formula": "Ca2Ag2Zn", "space_group": "P4/mbm", "property": "optical response and colour of a metal", "method": {"name": "r²SCAN", "program": "dft", "known_error": "In our tests on 21 metals, its reflectance near 633 nm missed the measured one by 4 percentage points in the median, but by 19 to 28 in copper, TiN and AuAl₂, and in an earlier test by 38 in VN."}, "notes": ["The spectrum is that of independent particles, without local fields or spin–orbit coupling. The free electrons' damping isn't calculated, but taken as 0.1 eV. The transitions between bands are smeared by 0.1 eV, and their lifetimes, which would smooth peaks and dips, are left out.", "A reflectance is a flat surface's at normal incidence, and the colour is that of its mirror reflection in daylight. They and ε are means over polarisations. The film is free-standing and has that mean ε, and the sunlight is AM1.5G. The sphere is far smaller than the wavelength, and a value for a range is a mean over photon energy.", "r²SCAN puts the filled d bands of Ag too high, so any transitions from them begin too low, in a true metal by some tenths of an eV.", "The lowest plasmon is taken as the first energy at which ε₁ rises through zero with an ε₂ under 2, or under 5 if that zero is sharp. The strongest peak of energy loss can lie far higher. Over 8 eV ε₁ often grazes zero, so the plasmon can be many eV wide, and another zero could have counted. Its energy hasn't been tested against measurement."], "structure": {"cell": {"a": 7.482, "c": 4.298}, "sites": [["Ca", "4g", 0.175, 0.675, 0], ["Ag", "4h", 0.3687, 0.8687, 0.5], ["Zn", "2b", 0, 0, 0.5]], "relaxed_in": "r²SCAN", "starting_structure": "a calculated one from the Alexandria database"}, "values": {"unscreened_plasma_energy_of_free_electrons_eV": 5.31, "polarisation_of_plasmon_and_onset": "none, as they are those of the mean ε", "lowest_plasmon_eV": 9.36, "interband_onset_eV": null, "reflectance_percent": {"450 nm": 71, "550 nm": 73, "633 nm": 77, "650 nm": 78}, "permittivity_at_633_nm": {"ε1": -14, "ε2": 7.5}, "interband_ε2": {"0.5 eV": 43, "0.75 eV": 46, "1 eV": 38, "1.25 eV": 21, "1.5 eV": 14, "2 eV": 6.9, "3 eV": 3.1, "5 eV": 3.2}, "plasmonic_quality_−ε1/ε2_at_633_nm": 1.8, "colour_CIELAB": {"L*": 89, "a*": -1, "b*": 2, "C*": 3}, "sunlight_absorbed_by_an_opaque_piece_percent": 23, "daylight_through_a_10_nm_film_percent": 43, "width_of_hyperbolic_range_eV": 0.0, "absorption_of_a_small_sphere_in_water_um2_per_um3": {"400 to 700 nm": 35, "700 to 1350 nm": 4.0}, "mean_interband_ε2_from_800_to_2500_nm": 32}, "ground_state": {"method": "r²SCAN", "program": "dft", "energy_above_hull_meV_per_atom": 87, "magnetic_order": "none"}, "notes_on_the_results": {"notes": ["The free electrons' plasma energy is 5.31 eV (5.3 across c and 5.4 along c). The mean ε₁ first rises through zero at 4.50 eV, but with an ε₂ of 2.3 that is too damped to count as a plasmon. With such a loss a zero counts only if its width is under a fifth of its energy, and this one's width is 1.64 eV. The lowest zero that is sharp, or has little loss, is the plasmon at 9.36 eV.", "Up to 8 eV, the mean ε₂ of the transitions between bands has a local peak of 3.5 at 5.4 eV. It is already over 1 at 0.3 eV, the lowest energy that is looked at, so no onset is given. A clear window, in which it stays under 1 just above the plasmon, is looked for only where the plasmon lies under 5 eV.", "At 633 nm, by axis, ε is −16 + 7.3i across c and −8.1 + 8.1i along c. Depending on the polarisation, it reflects 83% across c and 66% along c, a contrast of 18 points by the unrounded values.", "Between 0.5 and 5 eV, a small sphere of it in water absorbs with its most prominent peak at 3.84 eV, where its cross-section for each volume is 129 μm² per μm³ and ε is −2.6 + 2.3i for the polarisation that absorbs most. The sphere's plasmon needs ε₁ near −3.5 and a small ε₂.", "From 4.98 eV to 5.72 eV, ε₁ is negative for one polarisation and positive for another, and that is the widest of several such stretches. But to count as hyperbolic it has to be larger in size than ε₂ in both, and no such range is 0.05 eV wide. Within that stretch it comes nearest at 5.46 eV, where ε is −0.44 + 3.2i across c and 0.59 + 4.1i along c."]}, "run_times": {"this_property": ["r²SCAN single point with independent-particle optics (10 atoms, 224 k-points, 112-point k-mesh for the optics, 161 bands, k·p interpolation between the k-points): 2.0 min on 4 vCPUs (Intel Xeon)."]}}